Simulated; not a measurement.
{"formula": "HoYCr2O8", "space_group": "F222", "property": "refractive index and optical absorption", "method": {"name": "r²SCAN+U by independent particles, moved to HSE06's gap, without excitons, local fields, phonons or spin–orbit coupling", "program": "our DFT code", "known_error": "We have no test on magnets or with 4f electrons held in the core, and in our tests on 54 other crystals with direct gaps over 1.2 eV, it missed the refractive index measured below the gap by 3% on average."}, "notes": ["HSE06 can hold up moments and open a false gap in a compound that is really a metal, as many with one d electron or a mixed valence are.", "The onsets share the error of HSE06's gap. In our tests on 44 magnetic insulators of 3d metals, HSE06 missed the measured gap, mostly an edge of absorption, by 0.7 eV on average, and was usually too wide.", "Coordinates of k are in the reciprocal axes of the conventional cell.", "The remaining notes are on the crystal's structure and ground state.", "Ho is calculated as trivalent, with its 4f electrons held in the core, so their moment and levels are left out. Its PAW file is pslibrary's, regenerated with an added f projector that was set by agreement with VASP.", "r²SCAN+U can choose the wrong magnetic order, or give one to a crystal that really has none.", "With a U, an order of the d orbitals can distort a crystal far more than it really does."], "caution": "Some of these results are doubtful; see the notes after them.", "structure": {"cell": {"a": 6.228, "b": 10.021, "c": 10.044}, "sites": [["Ho", "4a", 0, 0, 0], ["Y", "4d", 0.25, 0.25, 0.75], ["Cr", "4b", 0, 0, 0.5], ["Cr", "4c", 0.25, 0.25, 0.25], ["O", "16k", 0.0765, 0.1603, 0.1558], ["O", "16k", 0.1752, 0.0939, 0.5886]], "relaxed_in": "r²SCAN+U (U = 1 eV on Cr)", "starting_structure": "a calculated one from the Alexandria database"}, "values": {"refractive_index_at_long_wavelengths": 2.16, "electronic_permittivity": 4.65, "refractive_index_at_589_nm": 2.52, "refractive_index_at_589_nm_by_polarisation": {"along a": 2.61, "along b": 2.48, "along c": 2.48}, "birefringence_at_long_wavelengths": 0.172, "birefringence_at_589_nm": 0.132, "abbe_number": null, "onset_of_direct_absorption_at_1_per_μm_eV": 2.31, "onset_above_band_gap_eV": 0.34, "onset_of_direct_absorption_at_10_per_μm_eV": 2.34, "direct_absorption_at_589_nm_per_μm": 0, "efficiency_of_an_ideal_solar_cell_0.5_μm_thick_by_direct_absorption_percent": 9.3}, "ground_state": {"method": "r²SCAN+U", "program": "our DFT code", "energy_above_hull_meV_per_atom": 1, "magnetic_order_without_4f_moments": "ferromagnetic"}, "notes_on_the_results": {"notes": ["Every transition is moved up by 1.70 eV, which makes the least direct gap 2.31 eV, as in HSE06. The band gap in HSE06 is 1.97 eV, and without phonons nothing is absorbed between the two.", "The transition across r²SCAN+U's least direct gap, at a point near k = (0.19, 0.04, 0.7), is weak: its Kane energy 2|p|²/m is 0.02 eV, as a mean over polarisations (0.00 along a, 0.00 along b and 0.06 along c). No transition at that point up to 3.0 eV higher has a mean Kane energy of 1 eV. But absorption is strong just above that gap, so the transition across the least direct gap doesn't describe the edge.", "Up to 9 eV, the mean ε₂, smoothed by 0.1 eV, has 5 peaks, of which the lowest in energy and the most prominent are 6.4 at 2.5 eV, 2.8 at 4.7 eV, 3.2 at 5.7 eV and 5.7 at 7.8 eV.", "The mean index doesn't rise from 656 nm to 486, where it is 2.36 and 1.22, so it has no Abbe number.", "Sunlight (AM1.5G) offers 15.3 mA/cm² above the band gap of 1.97 eV, of which a film 500 nm thick on a mirror, with no reflection at its front, absorbs 6.1 by direct transitions. With only the radiative loss of a perfect absorber with that gap, a film's efficiency would be 9.3%. With so indirect a gap a real film also absorbs with a phonon's help, as silicon does, and could be far more efficient. That is as uncertain as the absorption near the edge.", "The shift exceeds the gap that it corrects, so the strength of the absorption near the edge is uncertain. Where that absorption is strong, the index is uncertain too, even at long wavelengths. In a magnet one shift for all transitions is crude, and those within an ion's own shell, which colour many such crystals, are missing. The 4f electrons of Ho are held in the core, so every transition from or to them is missing, and the real crystal can absorb light below these onsets.", "The remaining notes are on the crystal's structure and ground state.", "The crystal's structure is within 0.1 Å of space group I-4m2.", "The crystal's relaxation began in space group I-4m2 with 12 atoms in the primitive cell, and didn't keep that symmetry.", "In our tests on oxides of tetravalent or pentavalent Cr, so narrow a gap in r²SCAN with a U was typically a quarter of HSE06's. So it may be several times too narrow, though the only one that we could set against measurement was too wide."]}, "run_times": {"this_property": ["Our DFT code, HSE06 single point with band energies (12 atoms, 45 k-points, bands at 10 k-points, spin-polarised): 2.2 min on 16 vCPUs (AMD EPYC).", "Our DFT code, r²SCAN+U single point with independent-particle optics (12 atoms, 256 k-points, 105 bands, k·p interpolation between the k-points, spin-polarised): 2.0 min on 4 vCPUs (AMD EPYC).", "Our DFT code, r²SCAN+U single point with independent-particle optics (12 atoms, 256 k-points, 1 k-point for the optics, 36 empty bands, spin-polarised): 88 s on 4 vCPUs (AMD EPYC).", "Together these used 49 vCPU-minutes."]}}